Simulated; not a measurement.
{"formula": "C18H32Cl2CoN12O4", "space_group": "P-1", "property": "refractive index and optical absorption", "method": {"name": "r²SCAN+rVV10 by independent particles, moved to HSE06's gap, without excitons, local fields, phonons or spin–orbit coupling", "program": "dft", "known_error": "We have no test on magnets, and in our tests on 54 other crystals with direct gaps over 1.2 eV, it missed the refractive index measured below the gap by 3% on average."}, "notes": ["The onsets share the error of HSE06's gap. In our tests on 44 magnetic insulators of 3d metals, HSE06 missed the measured gap, mostly an edge of absorption, by 0.7 eV on average, and was usually too wide.", "Coordinates of k are in the reciprocal axes of the conventional cell.", "The remaining notes are on the crystal's structure and ground state.", "Without a U, the gap in r²SCAN+rVV10 of a compound with moments on an open d shell can be several times too narrow.", "r²SCAN+rVV10 can choose the wrong magnetic order, or give one to a crystal that really has none."], "caution": "Some of these results are doubtful; see the notes after them.", "structure": {"cell": {"a": 8.672, "b": 8.264, "c": 10.424, "alpha": 80.69, "beta": 85.55, "gamma": 64.52}, "sites": [["Co", "1a", 0, 0, 0], ["C", "2i", 0.0468, 0.458, 0.7695], ["C", "2i", 0.0838, 0.33, 0.8777], ["C", "2i", 0.1299, 0.6712, 0.2146], ["C", "2i", 0.2021, 0.0728, 0.1964], ["C", "2i", 0.2354, 0.9282, 0.754], ["C", "2i", 0.2726, 0.6701, 0.8647], ["C", "2i", 0.3852, 0.8638, 0.0929], ["C", "2i", 0.3855, 0.6339, 0.7624], ["C", "2i", 0.47, 0.8736, 0.1947], ["O", "2i", 0.015, 0.819, 0.5371], ["O", "2i", 0.3438, 0.6219, 0.4494], ["N", "2i", 0.027, 0.7509, 0.1135], ["N", "2i", 0.0887, 0.5452, 0.2874], ["N", "2i", 0.179, 0.8545, 0.8586], ["N", "2i", 0.2169, 0.9882, 0.0954], ["N", "2i", 0.352, 1.0072, 0.2587], ["N", "2i", 0.3594, 0.7993, 0.6936], ["H", "2i", 0.0894, 0.1909, 0.4825], ["H", "2i", 0.087, 0.1808, 0.2254], ["H", "2i", 0.1055, 0.5457, 0.7271], ["H", "2i", 0.154, 0.4603, 0.3673], ["H", "2i", -0.0224, 0.928, 0.5764], ["H", "2i", 0.1825, 0.2885, 0.9486], ["H", "2i", 0.2318, 0.7011, 0.2401], ["H", "2i", 0.1925, 0.0707, 0.7197], ["H", "2i", 0.2294, 0.6886, 0.4828], ["H", "2i", 0.2519, 0.5777, 0.9421], ["H", "2i", 0.3711, 0.0491, 0.3407], ["H", "2i", 0.3783, 0.4986, 0.4921], ["H", "2i", 0.4007, 0.2013, 0.7714], ["H", "2i", 0.4326, 0.7755, 0.0194], ["H", "2i", 0.4252, 0.8194, 0.612], ["H", "2i", 0.4776, 0.5095, 0.7311], ["Cl", "2i", 0.315, 0.2213, 0.5056]], "relaxed_in": "r²SCAN+rVV10", "starting_structure": "a measured one from the Crystallography Open Database"}, "values": {"refractive_index_at_long_wavelengths": 1.59, "electronic_permittivity": 2.51, "refractive_index_at_589_nm": 1.6, "refractive_index_at_589_nm_by_polarisation": {"at 29° from b": 1.59, "at 42° from c": 1.6, "at 55° from a": 1.62}, "birefringence_at_long_wavelengths": 0.03, "birefringence_at_589_nm": 0.032, "abbe_number": 60, "onset_of_direct_absorption_at_1_per_μm_eV": 6.02, "onset_above_band_gap_eV": 1.42, "onset_of_direct_absorption_at_10_per_μm_eV": 7.59, "direct_absorption_at_589_nm_per_μm": 0, "efficiency_of_an_ideal_solar_cell_0.5_μm_thick_by_direct_absorption_percent": 0.0}, "ground_state": {"method": "r²SCAN+rVV10", "program": "dft", "energy_above_hull_meV_per_atom": 159, "magnetic_order": "ferromagnetic", "kind_of_order_is_decided_in_this_method": false}, "notes_on_the_results": {"notes": ["Every transition is moved up by 2.85 eV, which makes the least direct gap 4.61 eV, as in HSE06. That is also its band gap, to within 0.02 eV.", "The transition across r²SCAN+rVV10's least direct gap, at the zone-boundary point k = (0, 0.5, 0), is forbidden or nearly so: its Kane energy 2|p|²/m is under 0.01 eV. No transition at that point up to 3.0 eV higher has a mean Kane energy of 1 eV.", "Direct absorption that is under 1 per μm, but can still matter in a thick piece, begins at the least direct gap of 4.61 eV.", "Some polarisation reaches 1 per μm at 5.99 eV, and each has done so by 6.14 eV. But they don't all reach it at once until 6.76 eV.", "Up to 12 eV, the mean ε₂, smoothed by 0.1 eV, has 5 peaks, of which the lowest in energy and the most prominent are 0.25 at 7.0 eV, 2.5 at 8.3 eV, 2.5 at 9.1 eV and 2.3 at 10.2 eV.", "The shift exceeds the gap that it corrects, so the strength of the absorption near the edge is uncertain. Where that absorption is strong, the index is uncertain too, even at long wavelengths. In a magnet one shift for all transitions is crude, and those within an ion's own shell, which colour many such crystals, are missing.", "The remaining notes are on the crystal's structure and ground state.", "The crystal's relaxation moved far from the starting structure.", "Its volume ends 7% smaller and its cell's b ends 9% shorter than in the measured structure from which it began. The calculation leaves out thermal and zero-point expansion.", "The magnetic order is undecided, since the lowest states are too close to rank with confidence. The spins lie 8.3 Å or more apart and hardly couple, so they would be paramagnetic at all but the lowest temperatures.", "With one of its ions in another spin state, the crystal lies about as low, and the real one may be in that state."]}, "run_times": {"this_property": ["HSE06 single point with band energies (69 atoms, 12 k-points, bands at 6 k-points, spin-polarised): 99 s on 32 vCPUs (Intel Xeon).", "r²SCAN+rVV10 single point with independent-particle optics (69 atoms, 60 k-points, 279 bands, k·p interpolation between the k-points, spin-polarised): 96 s on 16 vCPUs (AMD EPYC).", "r²SCAN+rVV10 single point with independent-particle optics (69 atoms, 60 k-points, 1 k-point for the optics, 94 empty bands, spin-polarised): 1.8 min on 16 vCPUs (AMD EPYC).", "Together these used 1.8 vCPU-hours."]}}